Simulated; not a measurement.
{"formula": "Cu2Ru3O8", "space_group": "C2/m", "property": "magnetic ground state among collinear orders", "method": {"name": "r²SCAN+U (U = 3 eV on Cu)", "program": "dft", "known_error": "It can choose the wrong order, or give one to a crystal that really has none, and on three antiferromagnets of divalent Cu in our tests, r²SCAN with a U made the strongest coupling 1.3 to 1.9 times the measured one. Its competing phases and elements may have used one too. Put on one zero, their energies agreed within 0.13 meV per atom in nine of ten, but about one magnetic run in fifty ended in another state."}, "notes": ["The moments are spins alone, and a site's is that within a sphere whose radius is about 0.4 of its atom's shortest bond. That holds only a third to three quarters of a 4d or 5d ion's spin.", "A label such as Ru1 counts that element's sites, in the structure's order.", "Where Cu is beyond divalent, the gap and the moments can be false: r²SCAN with a U gave both to LaCuO₃, whose films are paramagnetic metals (Wang et al., arXiv:2504.07369, 2025)."], "caution": "Some of these results are doubtful; see the notes after them.", "values": {"magnetic_order": "antiferromagnetic", "kind_of_order_is_decided_in_this_method": true, "net_moment_μB_per_formula_unit": 0.0, "site_moments_μB": {"Cu": [0.56, -0.56], "Ru1": [1.08, -1.08], "Ru2": [0.46, -0.46], "O1": [0.07, -0.07], "O2": [0.12, -0.12], "O3": [0.08, -0.08, 0.0]}, "list_of_orders": [{"order": "the ground state's order (spins opposed in all of the Ru2–Ru2 pairs at 2.40 Å, none of the Cu–Ru1 pairs at 2.84 Å, all of the Cu–Cu pairs at 2.94 Å, half of the Ru1–Ru2 pairs at 3.07 Å and half of the Cu–Ru2 pairs at 3.68 Å)", "energy_meV_per_magnetic_atom": -16.5}, {"order": "spins opposed in all of the Ru2–Ru2 pairs at 2.40 Å, none of the Cu–Ru1 pairs at 2.84 Å, half of the Cu–Cu pairs at 2.94 Å, none of the Ru1–Ru2 pairs at 3.07 Å and half of the Cu–Ru2 pairs at 3.68 Å", "energy_meV_per_magnetic_atom": -3.1}, {"order": "spins opposed in none of the Ru2–Ru2 pairs at 2.40 Å, none of the Cu–Ru1 pairs at 2.84 Å, none of the Cu–Cu pairs at 2.94 Å, all of the Ru1–Ru2 pairs at 3.07 Å and all of the Cu–Ru2 pairs at 3.68 Å", "energy_meV_per_magnetic_atom": 0}]}, "structure": {"cell": {"a": 9.902, "b": 5.577, "c": 5.271, "beta": 101.85}, "sites": [["Cu", "4i", 0.2785, 0, 0.9336], ["Ru", "2a", 0, 0, 0], ["Ru", "4h", 0, 0.2805, 0.5], ["O", "4i", 0.096, 0, 0.3721], ["O", "4i", 0.376, 0, 0.6178], ["O", "8j", 0.1177, 0.241, 0.8612]], "relaxed_in": "r²SCAN+U (U = 3 eV on Cu)", "starting_structure": "a calculated one from the Open Quantum Materials Database"}, "ground_state": {"method": "r²SCAN+U", "program": "dft", "energy_above_hull_meV_per_atom": 117}, "notes_on_the_results": {"notes": ["By their coarse meshes of k-points, the list's energies can be several meV off.", "Spins are parallel out to 2.85 Å, and opposed in all of the Cu–Cu pairs at 2.96 Å and in all of the Cu–Ru1 pairs at 3.52 Å. That leaves out the Ru atoms with smaller moments.", "This is the lowest state found from 26 collinear starts. The list's distances and energies, per magnetic atom, are from rougher runs with fewer k-points, on the structure relaxed from parallel spins. With the two compared states relaxed and with the full k-points, this state lies 35 meV per magnetic atom below the state that parallel spins led to. Some spins of a parallel start turned over by themselves, so there is no relaxed parallel state to compare with. The list leaves out further states, from +2.3 up. The atoms that count as magnetic here are all of the Cu and 1/3 of the Ru.", "In its magnetic order, a distortion strains the crystal by up to 1.5% and shifts atoms by up to 0.03 Å, which is averaged out in the structure that is given. Before that averaging, Ru1 has 6 O (2 at 1.99, 2 at 2.00 and 2 at 2.04 Å).", "The electrons with a U may settle in several states, and this is the lowest that a search found in this cell.", "The crystal has moments on Ru, which has no U, and in our tests on such compounds so narrow a gap in r²SCAN+U was typically a seventh of HSE06's.", "The ground state leaves out spin–orbit coupling, which is strong on Ru, and can change or remove the moments, and with them the order and any gap."]}}